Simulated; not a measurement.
{"material": "amorphous Hf₈₁Al₁₉ oxide", "family": "amorphous high-κ oxides", "design": {"base": "Hf", "second": "Al", "second_percent": 19, "third": null, "third_percent": 0, "fourth": null, "fourth_percent": 0, "nitrogen": 0}, "nominal_atomic_percent": {"Al": 6.54, "Hf": 27.88, "O": 65.58}, "method": "The learned potential PET-MAD-S 1.6 cooled 6 melts of about 99 atoms (starting temperature 4300 to 4500 K) at 96 to 290 K/ps, with its pressure corrected to DFT's, to 45% of their starting temperature, and then to 300 K in a few ps. r²SCAN+rVV10 then relaxed each glass's atoms and volume at 0 K. Springs kept the hot anions from pairing. So fast a quench leaves more disorder than a real glass has, and the composition may really crystallise or unmix. VASP then calculated the cells in r²SCAN+rVV10 at one k-point, without spin. A cell counts as relaxed if no force is over 0.15 eV/Å. A learned potential proposes how the ions follow a strain or a field, and directions in which it slides are pinned. That can leave one cell's modulus a fifth too high. The moduli are Voigt's averages, an upper bound. Neighbours are counted within 1.32 times the cation's usual distance to its three nearest anions, and their means are over the cations. The mean bond length averages each kind of bond's median. The formation energy is from the elements' crystals and molecules, whose runs had their own cutoff and k-meshes, with no correction. The electrons' responses are plain r²SCAN's. The spectrum is of independent electrons on a finer mesh, with the empty bands raised by HSE06's shift. Tauc's line is fitted where α is 30,000 to 200,000 per cm, and no gap is given where it ends well below the cells' lowest transitions. The index is at 633 nm, from ε∞ in a finite field, with that spectrum's dispersion.", "check_against_measurements": {"summary": "Against measurements on dense films and bulk glasses of oxides and oxynitrides, this method's mean error, and its root-mean-square error in a change, were: density 1% low and 5% (45 cases); Young's modulus 18% low and 21% (29 cases); index 1% high and 3% (34 cases); dielectric constant κ 3% low and 37% (76 cases); Tauc gap 13% low and 23% (31 cases, and 1 with no value). Over amorphous materials of all sorts, they were 1% high and 2% for 50 bond lengths, and 1% high and 13% for 53 coordination numbers. No formation energy or thermal conductivity was compared.", "properties": {"density": {"bar": "met", "least_change_taken_as_resolved": "12%"}, "Young's modulus": {"bar": "missed, with an error in a change of 21% (23% among films), against a bar of 11% and 64% for predicting no change", "least_change_taken_as_resolved": "26%"}, "refractive index": {"bar": "missed, with an error in a change of 4.1% among films, against a bar of 3.5% and 19% for predicting no change", "least_change_taken_as_resolved": "7%"}, "dielectric constant κ": {"bar": "missed, with an error in a change of 37% (45% among films), against a bar of 15% and 90% for predicting no change", "least_change_taken_as_resolved": "57%"}, "Tauc gap": {"bar": "missed, with an error in a change of 23%, against a bar of 9% and 39% for predicting no change", "least_change_taken_as_resolved": "26%"}, "mean bond length": {"bar": "missed, with an error in a change of 2.7% among films, against a bar of 2% and 22% for predicting no change", "least_change_taken_as_resolved": "4%"}, "mean coordination number": {"bar": "missed, with an error in a change of 13% (15% among films), against a bar of 10% and 69% for predicting no change", "least_change_taken_as_resolved": "17%"}}}, "density_g_per_cm3": {"mean": 8.68, "standard_error": 0.104, "cells": 6}, "youngs_modulus_gpa": {"mean": 160.236, "standard_error": 3.368, "cells": 6}, "refractive_index": {"mean": 2.049, "standard_error": 0.013, "cells": 4}, "static_dielectric_constant": {"mean": 17.709, "standard_error": 0.87, "cells": 4}, "tauc_gap_ev": {"mean": 5.47, "standard_error": 0.032, "cells": 4}, "mean_coordination": {"mean": 6.147, "standard_error": 0.054, "cells": 6}, "mean_bond_length_angstrom": {"mean": 2.071, "standard_error": 0.002, "cells": 6}, "formation_energy_ev_per_atom": {"mean": -3.646, "standard_error": 0.005, "cells": 6}, "reuss_lower_bound_on_youngs_modulus_gpa": 149.216, "neighbours": {"Al": {"O": {"number": 4.632, "median_distance_angstrom": 1.816}}, "Hf": {"O": {"number": 6.494, "median_distance_angstrom": 2.112}}, "O": {"Al": {"number": 0.452, "median_distance_angstrom": 1.816}, "Hf": {"number": 2.771, "median_distance_angstrom": 2.112}}}, "spectrum": {"note": "Near and below the gap it includes the defect states that so fast a quench leaves.", "photon_energy_ev": [4.5, 5.0, 5.5, 6.0, 6.5, 7.0, 7.5, 8.0, 8.5], "epsilon_2": [0.0, 0.0, 0.045, 0.32, 1.07, 2.291, 3.694, 4.56, 4.909]}, "notes_on_the_results": {"remarks": ["1 of the 6 melts showed Bragg peaks at first, and ended amorphous only when cooled again, faster.", "HSE06's highest filled and lowest empty levels at Γ, which may be a defect's, lie 5.37, 5.33, 5.41, 5.39 eV apart in the cells. It puts the six levels on each side of the gap 1.12 eV further apart, on average, than r²SCAN does.", "Tauc's line is fitted to the cells' mean r²SCAN spectrum of independent electrons, raised by that much, where α is 30,000 to 200,000 cm⁻¹. α first reaches 10,000 cm⁻¹ at 5.65 eV and 100,000 cm⁻¹ at 6.35 eV.", "The cells' own indices are 2.067, 2.030, 2.075, 2.023, and those cells' mean density is 8.732 g/cm³."]}, "run_times": ["melt and quench on the learned potential PET-MAD-S 1.6, 6 runs (96 to 104 atoms): 3,238 to 9,272 s each on 4 vCPUs (AMD EPYC, Intel Xeon).", "r²SCAN+rVV10 relaxation in VASP, 6 runs (96 to 104 atoms): 256 to 427 s each on 16 vCPUs (AMD EPYC, Intel Xeon).", "r²SCAN response to a field in VASP, 4 runs (96 to 104 atoms): 739 to 1,444 s each on 16 vCPUs (AMD EPYC, Intel Xeon).", "r²SCAN+rVV10 force constants in VASP, 4 runs (96 to 104 atoms): 453 to 1,129 s each on 16 vCPUs (AMD EPYC, Intel Xeon).", "r²SCAN+rVV10 elastic constants in VASP, 6 runs (96 to 104 atoms): 698 to 1,282 s each on 16 vCPUs (AMD EPYC, Intel Xeon).", "HSE06 levels in VASP, 4 runs (96 to 104 atoms): 159 to 341 s each on 16 vCPUs (AMD EPYC, Intel Xeon).", "r²SCAN optical spectrum in VASP, 4 runs (96 to 104 atoms): 460 to 995 s each on 16 vCPUs (AMD EPYC, Intel Xeon)."]}